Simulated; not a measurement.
{"formula": "C19H9F6O3P", "space_group": "R-3c", "property": "refractive index and optical absorption", "method": {"name": "r²SCAN+rVV10 by independent particles, moved to HSE06's gap, without excitons, local fields, phonons or spin–orbit coupling", "program": "dft", "known_error": "In our tests on three crystals of molecules or rare-gas atoms the refractive index was 6 to 9% too high, partly because their relaxed cells are denser than the measured ones."}, "notes": ["The onsets rest on HSE06's gap, which is too narrow in such crystals, and leave out excitons, which lower a real edge and so take back much of that error, or reverse it. In our two tests, that gap lay 0.3 and 0.4 eV above the measured edge of absorption.", "The remaining notes are on the crystal's structure and ground state.", "In a crystal of molecules, the gap in r²SCAN+rVV10 was typically 35 to 45% narrower than by G₀W₀ in our tests."], "structure": {"cell": {"a": 12.756, "c": 16.429}, "sites": [["C", "6a", 0, 0, 0.25], ["C", "18e", 0.1088, 0, 0.25], ["C", "18e", 0.3227, 0, 0.25], ["C", "36f", 0.0067, 0.4513, 0.9122], ["C", "36f", 0.1075, 0.2181, 0.7481], ["H", "18e", 0.4077, 0, 0.25], ["H", "36f", 0.0783, 0.5289, 0.5914], ["P", "6b", 0, 0, 0], ["O", "18e", 0.7828, 0, 0.25], ["F", "36f", 0.0511, 0.1192, 0.057]], "relaxed_in": "r²SCAN+rVV10", "starting_structure": "a measured one from the Crystallography Open Database"}, "values": {"refractive_index_at_long_wavelengths": 1.88, "electronic_permittivity": 3.55, "refractive_index_at_589_nm": 2.04, "refractive_index_at_589_nm_by_polarisation": {"across c": 2.27, "along c": 1.48}, "birefringence_at_long_wavelengths": 0.592, "birefringence_at_589_nm": 0.786, "abbe_number": null, "onset_of_direct_absorption_at_1_per_μm_eV": 2.57, "onset_above_band_gap_eV": 0.0, "onset_of_direct_absorption_at_10_per_μm_eV": 2.7, "direct_absorption_at_589_nm_per_μm": 0, "efficiency_of_an_ideal_solar_cell_0.5_μm_thick_by_direct_absorption_percent": 9.8}, "ground_state": {"method": "r²SCAN+rVV10", "program": "dft", "energy_above_hull_meV_per_atom": 194, "magnetic_order": "none"}, "notes_on_the_results": {"notes": ["Every transition is moved up by 0.57 eV, which makes the least direct gap 2.57 eV, as in HSE06. That is also its band gap.", "The transition across r²SCAN+rVV10's least direct gap, at Γ, is weak: its Kane energy 2|p|²/m is 0.58 eV, as a mean over polarisations (0.88 across c and 0.00 along c). That is summed over the 2 transitions within about 0.03 eV of the lowest. The first transition at that point whose mean Kane energy is 1 eV or more lies 1.27 eV higher.", "Some polarisation reaches 1 per μm at 2.57 eV, and at 2.80 eV all of them do, a spread of 0.23 eV. By axis, it is first reached at 2.57 eV across c and 2.80 eV along c.", "Up to 10 eV, the mean ε₂, smoothed by 0.1 eV, has 7 peaks, of which the lowest in energy and the most prominent are 2.0 at 2.8 eV, 6.4 at 4.0 eV, 4.3 at 5.0 eV and 4.7 at 5.7 eV.", "The mean index rises by 0.3326 from 656 to 486 nm, for an Abbe number of 3.1, which doesn't count, since the crystal absorbs at or near those wavelengths.", "Sunlight (AM1.5G) offers 5.3 mA/cm² above the band gap of 2.57 eV, of which a film 500 nm thick on a mirror, with no reflection at its front, absorbs 4.7. With only the radiative loss of a perfect absorber with that gap, a film's efficiency would be 9.8%.", "The remaining notes are on the crystal's structure and ground state.", "Its volume ends 5% smaller than in the measured structure from which it began. The calculation leaves out thermal and zero-point expansion."]}, "run_times": {"this_property": ["HSE06 single point with band energies (76 atoms, 3×3×3 k-mesh, bands at 3 k-points): 60 s on 32 vCPUs (Intel Xeon).", "r²SCAN+rVV10 single point with independent-particle optics (76 atoms, 3×3×3 k-mesh, 335 bands, k·p interpolation between the k-points): 75 s on 16 vCPUs (Intel Xeon).", "r²SCAN+rVV10 single point with independent-particle optics (76 atoms, 3×3×3 k-mesh, 1 k-point for the optics, 99 empty bands): 33 s on 16 vCPUs (Intel Xeon).", "Together these used 61 vCPU-minutes."]}}